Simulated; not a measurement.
{"property": "adsorption energy", "adsorbate": "Hf(OMe)4", "adsorbate_name": "tetramethoxohafnium", "adsorbate_formula": "C4H12HfO4", "surface": "TiN(111), with a full layer of NH in the places of the next N", "series": ["Adsorption of compounds of Hf on TiN(111), with a full layer of NH in the places of the next N, changing the ligands", "Adsorption of Hf(OMe)4 on TiN(111), changing how the surface is ended"], "definition": "The energy of the slab with one adsorbate, less those of the relaxed clean slab and the free adsorbate, so that a negative one means binding. It has no zero-point, thermal or spin–orbit term.", "method": "Plane-wave PAW DFT, with a dipole correction and Gaussian smearing of 0.2 eV, extrapolated to none. r²SCAN+rVV10 relaxed the slabs at a cutoff of 570 eV with a shifted 2×2 mesh, and their energies are single points with a shifted 3×3 mesh. rev-vdW-DF2 and vdW-DF2 each relaxed the lowest structure and its references again, with no search of its own (so a looser form may be lower in it) and with the slab scaled to its own lattice, at 510 eV (570 for vdW-DF2). The free adsorbate is in a box, at Γ with 0.01 eV of smearing, relaxed from a conformer that the learned potential OrbMol chose. The DFT code's cutoffs are the middle of a smooth edge, and its single points have its search for lower electronic states. The slab's runs have no spin.", "slab": "The slab was cut from the bulk crystal, with 7 atomic layers, of which 4 are Ti. The lowest 3 are held at the bulk's places. A held layer of O covers its back. Its cell has 48 Ti, 48 N, 12 H and 12 O, and one adsorbate on one side, which is 1.08 per nm².", "search": "The learned potential PET-MAD with D3 and another learned potential proposed poses from 240 starts and 48 further moves. DFT took a few steps in 10 trials, and went on to relax 3. The search was for the whole molecule, and didn't look for its reactions, whose products may lie much lower. Starts were put in contact, so a barrier may lie between the gas and a structure here.", "known_errors": "This sort of face wasn't checked against measurements. On others r²SCAN+rVV10 mostly bound small adsorbates too strongly, with mean errors of 23% for atoms, radicals and CO on bare metals, 31% for other molecules there and 41% on bare conducting compounds. Against the RPA on its own structures, on Cu, Ru, Mo and TiN, r²SCAN+rVV10 bound molecules more strongly by 0.42 eV on average (44%, in 38 cases), and atoms and radicals by 0.45 eV (12%, in 17). rev-vdW-DF2 did so by 21% and 13%. In 70 random cases, two searches that were at least as thorough as this one differed by over 0.05 eV in five (by up to 1.2 eV, or about 50%), and in a sixth only one of them found a minimum with the molecule whole. So a lower structure is missed in a few per cent or more. In 25 cases, 1.3 to 2 times the area moved the energy by 0.02 eV on average (1%), and 0.19 at most. On ten metallic faces two more held layers moved CO's and O's energies by 0.06 eV on average (2%), and by 0.13 at most.", "notes": ["The full, ordered layer is an idealised ending.", "The energies count from a single molecule, but its vapour can be largely dimers or larger clusters, from which it would bind less strongly."], "adsorption_energy_eV": {"r²SCAN+rVV10": -1.13, "rev-vdW-DF2": -0.83, "vdW-DF2": -0.35}, "agreement": "The 3 functionals agree on the sign. They span 0.78 eV, or 69% of r²SCAN+rVV10's value.", "log10_of_the_desorption_rate_per_s": {"about": "Only an estimate, which takes the binding energy for the barrier. Its prefactor of 1e16 per second is assumed, and could be off by two or three powers of ten. Each 0.1 eV of error in the energy is about another, and r²SCAN+rVV10 mostly binds too strongly, so the true rate is probably higher, and may lie outside the range. A reaction may come first.", "150 °C": {"r²SCAN+rVV10": 3, "range_over_the_functionals": [3, 12]}, "300 °C": {"r²SCAN+rVV10": 6, "range_over_the_functionals": [6, 13]}}, "in_r²SCAN+rVV10": {"geometry": {"about": "A bond here is a distance within 0.4 Å of the sum of two covalent radii, or 0.3 Å with H.", "binding": "Its Hf is bonded to 1 H and 3 N of the surface. It accepts 4 hydrogen bonds.", "bonds_to_the_surface": {"adsorbate Hf (which had bonds to 4 O) to surface N (which had bonds to 1 H and 3 Ti)": {"ang": [2.38, 2.48, 2.53], "bond_index_ICOBI": [0.33, 0.27, 0.23]}, "adsorbate Hf (which had bonds to 4 O) to surface H (which had bonds to 1 N)": {"ang": [2.35], "bond_index_ICOBI": [0.03]}}, "hydrogen_bonds_ang": [{"surface N–H···O": 1.75}, {"surface N–H···O": 1.91}, {"surface N–H···O": 1.96}, {"surface N–H···O": 2.01}], "height_of_its_lowest_Hf_over_the_outermost_N_ang": 1.81, "its_most_changed_bonds_free_and_adsorbed_ang": {"Hf–O": [[1.916, 2.071], [1.916, 2.067], [1.916, 2.022], [1.916, 2.006]], "C–O": [[1.391, 1.402], [1.392, 1.402], [1.391, 1.393], [1.392, 1.393]]}, "largest_move_in_the_slab_but_for_H_ang": {"N": 0.06}, "shortest_distance_to_its_periodic_images_ang": 3.79}, "parts_of_the_energy_eV": {"straining_the_slab": 0.78, "straining_the_adsorbate": 2.84, "between_its_periodic_images_without_the_slab": 0.0, "joining_the_two_in_those_shapes": -4.75}, "rVV10's_term_within_the_whole_eV": -0.82, "bader_charges_e": {"net_on_the_adsorbate's_atoms": -0.11, "at_its_closest_bonds_before_and_after": {"surface N (which had bonds to 1 H and 3 Ti)": [-1.45, -1.59], "adsorbate Hf (which had bonds to 4 O)": [2.65, 2.64], "surface H (which had bonds to 1 N)": [0.35, 0.42]}}, "dipole_of_the_free_adsorbate_debye": 0.01, "work_function_clean_and_covered_eV": [2.49, 4.12], "other_relaxed_structures": [{"binding": "No atom of it is within bonding distance of the surface, and it has no ordinary hydrogen bond.", "energy_from_the_same_zero_eV": -0.7}], "structure": {"about": "In Å, from the slab's nearest atom, with z along the outward normal.", "cell_ang": [[10.347, 0.0, 0.0], [-5.174, 8.961, 0.0], [0.0, 0.0, 34.0]], "adsorbate": ["Hf 2.20 0.06 0.91", "C 4.68 0.78 2.67", "O 4.04 0.84 1.42", "H 5.66 1.27 2.61", "H 4.10 1.29 3.45", "H 4.82 -0.26 2.98", "C 1.96 2.90 2.26", "O 1.44 1.71 1.77", "H 1.86 2.96 3.36", "H 3.03 3.02 2.03", "H 1.42 3.77 1.85", "C 2.53 -2.71 2.45", "O 2.98 -1.49 1.94", "H 2.52 -2.70 3.54", "H 3.21 -3.52 2.15", "H 1.52 -2.96 2.11", "C -0.12 -0.74 2.79", "O 0.41 -0.80 1.50", "H -1.02 -1.37 2.87", "H 0.60 -1.08 3.55", "H -0.40 0.29 3.05"], "nearest_atoms_of_the_slab": ["H 0.00 0.00 0.00", "H 3.44 1.95 -0.01", "H 5.35 0.29 0.07", "H 3.33 -1.77 -0.02", "H 0.51 2.97 0.09", "H 3.04 -4.30 0.10", "H 0.42 -2.63 0.10", "N 3.02 -1.28 -0.87", "N 0.50 0.18 -0.89", "H 3.05 4.63 0.10", "N 3.02 1.64 -0.89", "H -2.08 -1.29 0.10", "N 5.63 0.18 -0.92", "N 0.45 3.17 -0.91", "H 5.59 3.13 0.11", "H 0.42 6.15 0.11", "N 0.45 -2.80 -0.91", "N 3.04 -4.29 -0.92", "N 3.04 4.65 -0.92", "Ti 1.32 -1.33 -2.01", "Ti 3.92 0.18 -2.03", "Ti 1.32 1.68 -1.98", "N -2.11 -1.31 -0.91", "H 8.22 1.63 0.10", "N 5.61 3.15 -0.91", "N 0.44 6.16 -0.91"]}}, "as_the_other_functionals_relaxed_it": {"rev-vdW-DF2": {"lattice_longer_by_percent": 0.1, "binding": "Its Hf is bonded to 3 N of the surface, in a hollow with no atom of the next layer beneath it. It accepts 4 hydrogen bonds.", "bond_from_its_Hf_to_N_ang": 2.41}, "vdW-DF2": {"lattice_longer_by_percent": 2.5, "binding": "Its Hf is bonded to 1 H and 1 N of the surface. It accepts 3 hydrogen bonds. Within the slab 1 Ti–H bond formed.", "bond_from_its_Hf_to_N_ang": 2.25}}, "orbital_levels_from_the_vacuum_eV": {"about": "An empty level within 1.2 eV of the vacuum is left out.", "r²SCAN+rVV10": {"free_adsorbate": {"highest_filled": -6.27}}}, "runs_below": "They are those on the slab with its adsorbate, and any that ran out of memory. The references' had like inputs, and are left out with their warnings. The first steps were stopped after six on purpose, which the DFT code can call a failure.", "run_times": ["run in the DFT code that needed more memory: 59 s on 8 vCPUs (AMD EPYC).", "relaxations with a learned potential, and not DFT (141 atoms): 58 s on one shared H100.", "search for poses with the learned potential PET-MAD-S 1.6.0 and D3 (141 atoms): 1,484 s on 16 vCPUs (Intel Xeon).", "r²SCAN+rVV10 first steps from several poses in the DFT code, 3 runs (141 atoms): 953 to 1,755 s each on 8 vCPUs (Intel Xeon).", "r²SCAN+rVV10 relaxation, 3 runs (141 atoms): 376 to 818 s each on 8 vCPUs (AMD EPYC, Intel Xeon).", "r²SCAN+rVV10 single point, 2 runs (141 atoms): 475 to 634 s each on 16 vCPUs (Intel Xeon).", "rev-vdW-DF2 relaxation (141 atoms): 552 s on 8 vCPUs (AMD EPYC).", "rev-vdW-DF2 single point (141 atoms): 193 s on 16 vCPUs (Intel Xeon).", "vdW-DF2 relaxation (141 atoms): 2,403 s on 8 vCPUs (Intel Xeon).", "vdW-DF2 single point (141 atoms): 164 s on 16 vCPUs (Intel Xeon)."]}